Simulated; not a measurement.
{"series": "Loss of H from AlHₙ(NMe2)₃₋ₙ as a radical, in the gas", "what_changes": "the number of H ligands, n", "about": "These values are gathered from the members' own records, and the series may have further members that aren't given here. A pair of members is compared in the methods that have both. The methods disagree on it if two put it in opposite orders, each by more than any stated margin, and it's otherwise too close to tell if one is within that margin. Signs are counted likewise. A percentage is null where the mean size is within the margin. Agreement between methods doesn't show that they're right.", "quantities": [{"quantity": "the reaction's enthalpy at 298 K, in kJ/mol", "methods_and_checks": ["Single points, in Gaussian bases, on PBE0-D3(BJ) structures, with shared vibrational and spin–orbit terms. CCSD(T) is in a triple-zeta basis, with MP2's correction to quadruple zeta. A member may never have been made. The check that follows covers only the members that are marked as within it. On 36 measured main-group bond enthalpies (nearly all to H, halogens or alkyls, and none of them to Ga or In), ωB97M-V is off by a mean of 10 kJ/mol (3.1%), and passes the marks that were set beforehand."], "members": [{"member": "AlH(NMe2)2", "ωB97M-V": 375.5, "PBE0-D3(BJ)": 345.0, "r²SCAN-D4": 346.1, "ωB97M(2)": 365.5, "CCSD(T)": 365.0}, {"member": "AlH2(NMe2)", "ωB97M-V": 367.9, "PBE0-D3(BJ)": 338.3, "r²SCAN-D4": 341.4, "ωB97M(2)": 361.2, "CCSD(T)": 360.0}, {"member": "AlH3", "ωB97M-V": 359.7, "PBE0-D3(BJ)": 333.3, "r²SCAN-D4": 337.1, "ωB97M(2)": 356.1, "CCSD(T)": 354.6}], "agreement": {"margin": 4.0, "all methods": {"on_each_member's_sign": {"agree": 3, "disagree": 0}, "on_each_pair's_order": {"agree": 3, "disagree": 0}}, "PBE0-D3(BJ) against ωB97M-V": {"on_each_member's_sign": {"agree": 3, "disagree": 0}, "on_each_pair's_order": {"agree": 3, "disagree": 0}, "mean_difference": -28.8, "mean_absolute_difference_as_percent_of_the_mean_size": 7.8, "mean_absolute_difference_in_changes_between_members_as_percent_of_their_mean_size": 25.9}, "r²SCAN-D4 against ωB97M-V": {"on_each_member's_sign": {"agree": 3, "disagree": 0}, "on_each_pair's_order": {"agree": 3, "disagree": 0}, "mean_difference": -26.2, "mean_absolute_difference_as_percent_of_the_mean_size": 7.1, "mean_absolute_difference_in_changes_between_members_as_percent_of_their_mean_size": 43.0}, "ωB97M(2) against ωB97M-V": {"on_each_member's_sign": {"agree": 3, "disagree": 0}, "on_each_pair's_order": {"agree": 3, "disagree": 0}, "mean_difference": -6.77, "mean_absolute_difference_as_percent_of_the_mean_size": 1.8, "mean_absolute_difference_in_changes_between_members_as_percent_of_their_mean_size": 40.5}, "CCSD(T) against ωB97M-V": {"on_each_member's_sign": {"agree": 3, "disagree": 0}, "on_each_pair's_order": {"agree": 3, "disagree": 0}, "mean_difference": -7.83, "mean_absolute_difference_as_percent_of_the_mean_size": 2.1, "mean_absolute_difference_in_changes_between_members_as_percent_of_their_mean_size": 34.2}}}, {"quantity": "the length of the bond that breaks, in Å", "methods_and_checks": ["Relaxed in PBE0-D3(BJ), in the DFT code. On 33 measured gas-phase bond lengths, PBE0-D3(BJ) is off by a mean of 0.009 Å (0.5%), and passes the marks that were set beforehand."], "members": [{"member": "AlH(NMe2)2", "PBE0-D3(BJ)": 1.58}, {"member": "AlH2(NMe2)", "PBE0-D3(BJ)": 1.583}, {"member": "AlH3", "PBE0-D3(BJ)": 1.584}]}]}